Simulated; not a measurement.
{"formula": "La2OSe2", "space_group": "Pnma", "property": "relaxed structure and formation energy", "method": {"name": "r²SCAN+rVV10", "program": "dft", "known_error": "On compounds with a large volume per atom in our tests, it missed measured formation enthalpies by 0.06 eV per atom and volumes by 1.7% on average. Its competing phases and elements may have used any of our builds. Put on one zero, their energies agreed within 0.13 meV per atom in nine of ten, but about one magnetic run in fifty ended in another state."}, "notes": ["A learned potential took the relaxation's first steps, and DFT finished it. No distortion of lower symmetry was looked for, except any that an order of spins or orbitals brings, so the crystal may be unstable against one.", "The hull is built from a list of measured and predicted phases of these elements, in the same method. Most of those were relaxed by a learned potential and then loosely by DFT, which in a few left the potential's cell as it was.", "A label such as La1 counts that element's sites, in the structure's order.", "The formation energy is relative to double hcp La, O₂ molecules and trigonal Se.", "The relaxed crystal is itself among the listed phases, one from the Materials Project.", "The gap in r²SCAN+rVV10 is typically 20 to 30% too narrow, by our tests."], "structure": {"cell": {"a": 16.381, "b": 4.173, "c": 7.355}, "sites": [["La", "4c", 0.0367, 0.25, 0.2003], ["La", "4c", 0.1686, 0.25, 0.7588], ["O", "4c", 0.0329, 0.25, 0.8697], ["Se", "4c", 0.3265, 0.25, 0.5463], ["Se", "4c", 0.3953, 0.25, 0.008]], "relaxed_in": "r²SCAN+rVV10", "before_relaxation": {"source": "a calculated one from the Alexandria database", "space_group": "Pnma", "cell": {"a": 16.643, "b": 4.187, "c": 7.379}, "sites": [["La", "4c", 0.0369, 0.25, 0.1997], ["La", "4c", 0.1663, 0.25, 0.7588], ["O", "4c", 0.0326, 0.25, 0.8709], ["Se", "4c", 0.3254, 0.25, 0.5486], ["Se", "4c", 0.3969, 0.25, 0.0097]]}}, "values": {"formation_energy_eV_per_atom": -2.891, "energy_above_hull_meV_per_atom": 5, "cohesive_energy_eV_per_atom": 6.23, "band_gap_eV": 2.11, "gap_is_direct": true, "least_direct_gap_eV": 2.11, "density_g_per_cm3": 5.97, "volume_Å3_per_atom": 25.14, "magnetic_order": "none", "dimensions_of_bonding": 3, "is_polar": false, "nearest_neighbours_Å": {"La–O": 2.37, "La–Se": 2.97}, "neighbours": {"La1": "3 O at 2.43 Å and 5 Se (1 at 3.16 and 4 at 3.27 Å) [1 more Se at 3.89 Å]", "La2": "1 O at 2.37 Å and 5 Se (2 at 2.97, 2 at 2.98 and 1 at 3.02 Å) [LaOSe₅ octahedron, angles 77 to 110°]", "O": "4 La (1 at 2.37 and 3 at 2.43 Å)", "Se1": "5 La (2 at 2.97, 1 at 3.02 and 2 at 3.27 Å)", "Se2": "5 La (2 at 2.98, 1 at 3.16 and 2 at 3.27 Å)"}, "shortest_distances_of_other_pairs_Å": {"La–La": 3.81}, "lowest_mixture_of_other_formulas": [{"formula": "La10OSe14", "space_group": "I4_1/acd", "share_of_atoms": 0.556, "formation_energy_eV_per_atom": -2.469, "structure_is_from": "the Materials Project"}, {"formula": "La2O2Se", "space_group": "P-3m1", "share_of_atoms": 0.444, "formation_energy_eV_per_atom": -3.43, "structure_is_from": "the Materials Project"}], "energy_above_that_mixture_meV_per_atom": 5}, "notes_on_the_results": {"notes": ["Through its 3 O and 5 Se, La1 shares faces with 3 La, edges with 7 La, and corners with 6 La. Through its 1 O and 5 Se, La2 shares a face with 1 La, edges with 5 La, and corners with 10 La (La–Se–La 113 to 174°).", "Another structure of this formula, one from the Materials Project in space group P2_1/c, lies 5 meV per atom below the crystal. That structure has a formation energy of −2.897 eV per atom and 24.4 Å³ per atom, and is listed with 20 atoms in its primitive cell. On its own mesh of k-points, that structure's gap is 2.5 eV in r²SCAN+rVV10.", "No moments survive from a start with parallel spins.", "The band gap is direct, at Γ."]}, "run_times": {"relaxation_and_ground_state": ["The learned potential PET-MAD, first guess at the structure, which DFT may not use (20 atoms): 14 s on 4 vCPUs (AMD EPYC).", "r²SCAN+rVV10 single point (20 atoms, 16 k-points, spin-polarised): 32 s on 4 vCPUs (AMD EPYC).", "r²SCAN+rVV10 single point (20 atoms, 80 k-points): 14 s on 16 vCPUs (AMD EPYC).", "r²SCAN+rVV10 relaxation (20 atoms, 16 k-points, 6 steps): 14 s on 16 vCPUs (AMD EPYC).", "r²SCAN+rVV10 single point with band energies (20 atoms, 16 k-points, bands at 44 k-points): 24 s on 16 vCPUs (AMD EPYC).", "r²SCAN+rVV10 single point with band energies (20 atoms, 16 k-points, bands at 4 k-points): 19 s on 4 vCPUs (AMD EPYC).", "Together these used 18 vCPU-minutes."]}}